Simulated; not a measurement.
{"formula": "MgVF6", "space_group": "P-1", "property": "effective masses", "method": {"name": "r²SCAN+U without spin–orbit coupling or phonons, as the bare bands' conductivity masses, averaged over each edge's carriers at 300 K", "program": "The DFT code and BoltzTraP2 26.3.1"}, "notes": ["A carrier's mass is the harmonic mean over directions.", "The distance to the next band is the least at one k-point, among the states within 0.1 eV of the edge.", "A density-of-states mass is that of one band with both spins which would hold as many carriers.", "The moments are held in their order, which a real crystal may have lost at 300 K. Another order, even of nearly the same energy, can halve or double a heavy mass.", "These masses can depend strongly on the U, and with the same U two codes differed by a quarter in one of our tests. Real carriers in such a crystal may hop as small polarons, which are left out.", "Coordinates of k are in the reciprocal axes of the conventional cell.", "The remaining notes are on the crystal's structure and ground state.", "In our tests on five chlorides and bromides, the gap in r²SCAN with a U was up to 1.5 eV too narrow. We have tested no fluoride, whose gap may be several eV too narrow.", "r²SCAN+U can choose the wrong magnetic order, or give one to a crystal that really has none.", "A U can give moments to a compound with one d electron that really has none, as it does the metal SrVO₃, and VO₂, whose ions really pair.", "With a U, an order of the d orbitals can distort a crystal far more than it really does."], "caution": "Some of these results are doubtful; see the notes after them.", "values": {"electron_mass_mₑ": 21, "electron_masses_by_direction_mₑ": {"at 21° from the normal to the ac plane": 15, "at 3° from [10−1]": 22, "at 2° from [111]": 36}, "electron_density_of_states_mass_mₑ": 18, "effective_density_of_conduction_states_at_300_K_per_cm3": 1.9e+21, "conduction_bottom_at": "Γ", "distance_to_the_next_conduction_band_of_its_spin_eV": 0.0, "distance_to_the_conduction_bottom_of_the_other_spin_eV": 0.74, "hole_mass_mₑ": 19, "hole_masses_by_direction_mₑ": {"at 21° from c": 11, "at 20° from [1−10]": 22, "at 9° from [11−1]": 38}, "hole_density_of_states_mass_mₑ": 13, "effective_density_of_valence_states_at_300_K_per_cm3": 1.2e+21, "valence_top_at": "near k = (0.28, 0.33, 0.63)", "distance_to_the_next_valence_band_of_its_spin_eV": 2.56, "distance_to_the_valence_top_of_the_other_spin_eV": 2.64}, "structure": {"cell": {"a": 5.068, "b": 5.091, "c": 5.312, "alpha": 62.1, "beta": 61.61, "gamma": 60.46}, "sites": [["Mg", "1a", 0, 0, 0], ["V", "1h", 0.5, 0.5, 0.5], ["F", "2i", 0.1528, 0.7409, 0.7437], ["F", "2i", 0.2662, 0.6446, 0.2533], ["F", "2i", 0.3612, 0.1617, 0.7358]], "relaxed_in": "r²SCAN+U (U = 1 eV on V)", "starting_structure": "a calculated one from the Materials Project"}, "ground_state": {"method": "r²SCAN+U", "program": "dft", "energy_above_hull_meV_per_atom": 0, "magnetic_order": "ferromagnetic", "kind_of_order_is_decided_in_this_method": false}, "notes_on_the_results": {"notes": ["The gap of these bands, 1.38 eV, is well under HSE06's, 3.31, but HSE06 can overstate the gaps of such compounds, so either may be the nearer.", "The remaining notes are on the crystal's structure and ground state.", "The crystal's relaxation began in space group R-3 with 8 atoms in the primitive cell, and didn't keep that symmetry.", "The magnetic order is undecided, since the lowest states are too close to rank with confidence.", "The gap depends on the order: in r²SCAN+U and on the same k-points, another state, with opposed spins and no net moment, has a gap that is 0.06 eV wider."], "on_the_method": {"known_error": "We have no test on magnets or on bands as narrow as its electrons' and holes', whose masses depend strongly on the functional and the U, and whose real carriers often hop as small polarons."}}, "run_times": {"this_property": ["r²SCAN+U single point with band energies, 5 runs (8 atoms, 384 k-points, spin-polarised): from 13 s (bands at 1 k-point) to 19 s (bands at 320 k-points) on 16 vCPUs (AMD EPYC), summing to 82 s.", "BoltzTraP2, band interpolation and Boltzmann transport (8 atoms, 3 bands, 510 irreducible k-points): 6 s on 4 vCPUs (Intel Xeon).", "Together these used 22 vCPU-minutes."]}}